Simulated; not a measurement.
{"formula": "Bi3SbS6", "space_group": "P2_1/m", "property": "lattice thermal conductivity", "of": {"temperature_K": 600}, "method": {"name": "the phonons' Boltzmann equation with three-phonon, four-phonon and isotope scattering, and wave-like tunnelling between branches, on forces from r²SCAN+rVV10", "program": "The DFT code, phono3py 4.13 and FourPhonon 1.3, with our own scripts for the force constants", "known_error": "In our tests near 300 K, some in PBEsol, crystals that were too anharmonic for this method or had imaginary modes came out at 0.3 to 4 times the measured value."}, "notes": ["Bi and Sb are ordered here on sites with like surroundings, over which a real sample may mix them at random. The conductivity is the ordered model's. Scattering by disorder is left out, so the disordered alloy's may be several times lower, above all where it mixes unlike masses.", "An element's sites are numbered in the order in which the structure lists them.", "Wavevectors q are in the reciprocal axes of the conventional cell.", "The vibrations are calculated without spin–orbit coupling, which can shift them with such heavy atoms.", "The remaining notes are on the crystal's structure and ground state.", "Without spin–orbit coupling, the gap in r²SCAN+rVV10 of a compound of Pb, Bi or Po can be far wider than the real one, as it is in PbTe and Bi₂Te₃.", "With spin–orbit coupling a gap in r²SCAN+rVV10 is usually too narrow, so it needn't be nearer the real one than the gap without."], "caution": "Some of these results are doubtful; see the notes after them.", "values": {"conductivity_W_per_m_K": null}, "structure": {"cell": {"a": 11.704, "b": 3.963, "c": 11.736, "beta": 107.53}, "sites": [["Bi", "2e", 0.0379, 0.25, 0.335], ["Bi", "2e", 0.4245, 0.25, 0.8485], ["Bi", "2e", 0.6555, 0.25, 0.571], ["Sb", "2e", 0.8138, 0.25, 0.0152], ["S", "2e", 0.0436, 0.25, 0.8898], ["S", "2e", 0.2293, 0.25, 0.2636], ["S", "2e", 0.3933, 0.25, 0.0678], ["S", "2e", 0.4298, 0.25, 0.6042], ["S", "2e", 0.7494, 0.25, 0.2005], ["S", "2e", 0.8746, 0.25, 0.5114]], "relaxed_in": "r²SCAN+rVV10", "starting_structure": "a calculated one from the Alexandria database"}, "ground_state": {"method": "r²SCAN+rVV10", "program": "dft", "energy_above_hull_meV_per_atom": 32, "magnetic_order": "none"}, "notes_on_the_results": {"notes": ["The conductivity isn't settled, since at 600 K the calculated widths of its phonons are on average 16.1% of their frequencies, counting none as over 100%, and we trust this perturbation theory only up to 8%. The fitted force constants give no imaginary phonon.", "Much of the heat would pass by tunnelling between modes, which this method overestimates in a crystal of weakly bound layers, chains or molecules. The solution itself came to 0.67 W/(m K), as a mean over directions. That and the figures below may be far off, and count as no values. In our tests, crystals that were too anharmonic mostly came out at 0.4 to 0.9 times their measured conductivities, but CuI at 4 times. The force constants were fitted to the forces in 70 randomly displaced supercells, with Born charges found by perturbation theory with r²SCAN.", "By direction, the solution came to 0.61 W/(m K) along a, 0.95 along b and 0.44 along c. The lowest isn't settled, since much of it is tunnelling between modes, which this method overestimates across weakly bound layers or chains.", "The heat capacity is 1.57 MJ/(m³ K). In displacements as large as classical thermal motion's, the cubic forces are 27% of the harmonic ones. The strongest bonds set that figure, which says little of a loosely held atom. Over all the modes, most of which carry little heat, the phonons' widths are on average 16.1% of their frequencies. Four-phonon collisions make 25% of the scattering of those that carry the heat.", "Half of the heat is carried by phonons below 26 cm⁻¹, and nine tenths below 108, in a spectrum that reaches 309. Half is carried by free paths of over 4.5 nm, in modes that hold 1.1% of the heat capacity. Half is carried by phonons that are faster than 1.5 km/s, and half by those that live longer than 3.2 ps. These medians follow whichever modes still carry the heat, so more scattering can raise them.", "By frequency, in steps of 20 cm⁻¹ from zero, the shares of the heat are 38, 28, 11, 7, 4, 2, 2, 2 and 1%, with 4% above 180. By branch, counted from the lowest at each wavevector, the first 6 carry 18, 19, 8, 15, 3 and 3%, and the other 54 together 34%.", "These are the 8 modes with the largest shares of the heat on this mesh of 325 wavevectors, each with its number of equivalent wavevectors, its frequency, speed and lifetime, and their joint share: branch 4 at q = (0, 0, 1/5), ×2, 15 cm⁻¹, 2.5 km/s, 19 ps, 3.6%; branch 2 at q = (0, 0, 1/5), ×2, 9 cm⁻¹, 1.9 km/s, 31 ps, 3.4%; branch 4 at q = (1/5, 0, 0), ×2, 19 cm⁻¹, 2.9 km/s, 9.8 ps, 2.6%; branch 2 at q = (0, 1/13, 0), ×2, 13 cm⁻¹, 2.0 km/s, 17 ps, 2.3%; branch 1 at q = (1/5, 0, 0), ×2, 8 cm⁻¹, 1.6 km/s, 27 ps, 2.2%; branch 4 at q = (0, 1/13, 1/5), ×4, 27 cm⁻¹, 3.0 km/s, 4.1 ps, 2.1%; branch 4 at q = (1/5, 0, −1/5), ×2, 20 cm⁻¹, 2.6 km/s, 9.1 ps, 1.9%; branch 2 at q = (1/5, 0, −1/5), ×2, 11 cm⁻¹, 1.7 km/s, 18 ps, 1.7%. The modes nearest Γ also stand for the longer waves that the mesh misses, so their shares, and those of the lowest frequencies, depend on the mesh. The four-phonon rates are sampled at random, so the lifetime and share of a mode that is scattered mostly that way can be far off.", "It would be 17% higher without four-phonon scattering, the same with one isotope of each element, and 1% lower by relaxation times, which treat every collision as resisting the flow. Tunnelling between modes gives 58% of it, or 0.39 W/(m K), which is left out of the shares of the heat above. Our own correction for the longest sound waves, which phono3py's mesh samples poorly, gives 6% of the conductivity. In grains of 100 nm, whose walls scatter every phonon, it is 0.64 W/(m K), or 96% as much. Of the heat in those grains, tunnelling aside, half is carried below 29 cm⁻¹ and nine tenths below 121, and the lowest three branches carry 43%. Tunnelling isn't calculated again for the mean values without four-phonon scattering, with one isotope of each element and in grains, but is held at 0.39 W/(m K).", "By the fitted force constants, the lowest optical mode at Γ is 15 cm⁻¹, moving the atoms mostly along b, with 74% of its kinetic energy on Bi (35% on Bi2 and 22% on Bi1) and 18% on S; and the lowest mode of the waves that double the cell, at q = (0, 0, 1/2), is 9 cm⁻¹, moving the atoms mostly along b, with 83% of its kinetic energy on Bi (45% on Bi1 and 38% on Bi3) and 15% on S. Under 40 cm⁻¹ the fit can be off by tens of cm⁻¹, and can hide a weak instability.", "At 600 K its phonons are strongly damped. Heat then also shifts their frequencies, which is left out, and can change the value by a third or more.", "In its harmonic spectrum, by frozen waves, a mode at Γ or on the zone's boundary is too soft, beside the calculation's noise, to be sure of its frequency or that it's real."]}, "run_times": {"this_property": ["Drawing of randomly displaced supercells: 1 s on 4 vCPUs (Intel Xeon).", "r²SCAN+rVV10 single point, 74 runs: from 14 s (60 atoms, 5 k-points) to 65 s (100 atoms, 2×2×2 k-mesh) on 16 vCPUs (AMD EPYC), summing to 33 min.", "r²SCAN DFPT permittivity and Born charges with their ground state (20 atoms, 48 k-points, further k-points of its own for the field's response): 11 min on 4 vCPUs (Intel Xeon 6975P-C).", "phono3py and FourPhonon, phonon Boltzmann transport with three-phonon scattering and randomly sampled four-phonon processes, after a fit of force constants to given forces (20 atoms, 325 three-phonon q-points): 9.7 min on 16 vCPUs (AMD EPYC).", "Together these used 12 vCPU-hours."]}}